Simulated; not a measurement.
{"formula": "LiCoBO3", "space_group": "P-1", "property": "relaxed structure and formation energy", "method": {"name": "r²SCAN+U (U = 2.3 eV on Co)", "program": "dft", "known_error": "On oxides and halides with a U in our tests, it missed measured formation enthalpies by 0.03 eV per atom and volumes by 1% on average. Its competing phases and elements may have used any of our builds. Put on one zero, their energies agreed within 0.13 meV per atom in nine of ten, but about one magnetic run in fifty ended in another state."}, "notes": ["A learned potential took the relaxation's first steps, and DFT finished it. No distortion of lower symmetry was looked for, except any that an order of spins or orbitals brings, so the crystal may be unstable against one.", "The hull is built from a list of measured and predicted phases of these elements, in the same method. Most of those were relaxed by a learned potential and then loosely by DFT, which in a few left the potential's cell as it was.", "The energies of the metals with a U, and of O₂, F₂ and Cl₂, each have a shift that is fitted to measured formation enthalpies.", "A label such as O1 counts that element's sites, in the structure's order.", "The formation energy is relative to bcc Li, Co's fitted energy, α-rhombohedral B and O₂'s fitted energy.", "The relaxed crystal is itself among the listed phases, one from the Materials Project.", "Its gap is called direct or indirect in the zone of the magnetic cell, which is twice as large as the crystal's primitive cell and folds its bands.", "In our tests on oxides, the gap in r²SCAN with a U missed measured ones by 0.5 eV on average, and was about as often too wide as too narrow.", "r²SCAN+U can choose the wrong magnetic order, or give one to a crystal that really has none."], "caution": "Some of these results are doubtful; see the notes after them.", "structure": {"cell": {"a": 5.112, "b": 5.109, "c": 5.995, "alpha": 62.89, "beta": 64.57, "gamma": 60.06}, "sites": [["Li", "2i", 0.1244, 0.2622, 0.1752], ["Co", "2i", 0.2528, 0.1124, 0.7235], ["B", "2i", 0.42, 0.5781, 0.2384], ["O", "2i", 0.1758, 0.8634, 0.184], ["O", "2i", 0.2933, 0.4318, 0.7952], ["O", "2i", 0.3783, 0.295, 0.3189]], "relaxed_in": "r²SCAN+U (U = 2.3 eV on Co)", "before_relaxation": {"source": "a calculated one from the Alexandria database", "space_group": "P-1", "cell": {"a": 5.006, "b": 5.021, "c": 6.388, "alpha": 68.52, "beta": 70.47, "gamma": 61.89}, "sites": [["Li", "2i", 0.1473, 0.2556, 0.1533], ["Co", "2i", 0.241, 0.1499, 0.6687], ["B", "2i", 0.4365, 0.5688, 0.2495], ["O", "2i", 0.173, 0.8371, 0.241], ["O", "2i", 0.2759, 0.4185, 0.8123], ["O", "2i", 0.4131, 0.2778, 0.322]]}}, "values": {"formation_energy_eV_per_atom": -2.169, "energy_above_hull_meV_per_atom": 0, "band_gap_eV": 3.84, "gap_is_direct": true, "least_direct_gap_eV": 3.84, "density_g_per_cm3": 3.55, "volume_Å3_per_atom": 9.71, "magnetic_order": "antiferromagnetic", "kind_of_order_is_decided_in_this_method": true, "net_moment_μB_per_formula_unit": 0.0, "dimensions_of_bonding": 3, "is_polar": false, "nearest_neighbours_Å": {"B–O": 1.37, "Li–O": 1.9, "Co–O": 1.97}, "neighbours": {"Li": "4 O at 1.90 to 1.99 Å [LiO₄, with angles of 98, 103, 115 and 121°]", "Co": "5 O (4 at 1.97 to 2.09 and 1 at 2.40 Å) [CoO₅ trigonal bipyramid]", "B": "3 O (2 at 1.37 and 1 at 1.40 Å)", "O1": "1 B at 1.37 Å, 1 Li at 1.90 Å and 2 Co at 1.97 and 2.40 Å", "O2": "1 B at 1.37 Å, 2 Li at 1.91 and 1.99 Å and 1 Co at 1.99 Å", "O3": "1 B at 1.40 Å, 1 Li at 1.94 Å and 2 Co at 2.03 and 2.09 Å"}, "shortest_distances_of_other_pairs_Å": {"Li–Li": 2.55, "Li–Co": 2.87, "Co–Co": 3.0}, "lowest_mixture_of_other_formulas": [{"formula": "LiBO2", "space_group": "I-42d", "share_of_atoms": 0.667, "formation_energy_eV_per_atom": -2.636, "structure_is_from": "the Materials Project"}, {"formula": "CoO", "space_group": "P6_3mc", "share_of_atoms": 0.333, "formation_energy_eV_per_atom": -1.233, "structure_is_from": "the Materials Project"}], "energy_above_that_mixture_meV_per_atom": -1}, "notes_on_the_results": {"notes": ["Through its 4 O, Li shares edges with 1 Li and 1 Co, and corners with 4 Co and 4 B. Through its 5 O, Co shares edges with 1 Li and 2 Co, and corners with 4 Li and 5 B. Through its 3 O, B shares corners with 4 Li and 5 Co.", "The CoO in the mixture lies 4 meV per atom below its usual form, which is in space group Fm-3m (COD 1533087).", "Another structure of this formula, one from the Materials Project in space group Cc, lies 1 meV per atom below the crystal, which counts as a tie, and its volume is about 2% smaller.", "Occupations of the d shells' natural orbitals, out of 1 for each spin, with U = 2.3 eV on Co: Co, majority 1.00 × 3, 0.99 × 2 and minority 0.99 × 2, 0.10, 0.09, 0.08.", "The electrons with a U may settle in several states, and this is the lowest that a search found in this cell."]}, "run_times": {"relaxation_and_ground_state": ["The learned potential PET-OMat, first guess at the structure, which DFT may not use (12 atoms): 9 s on 4 vCPUs (Intel Xeon).", "r²SCAN+U single point, 12 runs: from 7 s (12 atoms, 60 k-points, light settings) to 26 s (12 atoms, 100 k-points, spin-polarised) on 4 vCPUs, summing to 3.4 min.", "r²SCAN+U single point, 23 runs (spin-polarised): from 5 s (24 atoms, 30 k-points, light settings) to 38 s (24 atoms, 192 k-points) on 16 vCPUs, summing to 4.9 min.", "r²SCAN+U search for the lowest filling of the orbitals, 2 runs (spin-polarised, light settings): 23 s (24 atoms, 18 k-points) and 46 s (12 atoms, 3×3×3 k-mesh) on 4 vCPUs (Intel Xeon).", "r²SCAN+U relaxation, 4 runs (spin-polarised): from 11 s (12 atoms, 100 k-points, 2 steps) to 29 s (24 atoms, 40 k-points, 13 steps) on 16 vCPUs (AMD EPYC), summing to 73 s.", "r²SCAN+U single point with band energies, 2 runs (24 atoms, 192 k-points, spin-polarised): 25 s (bands at 29 k-points) and 2.1 min (bands at 144 k-points) on 16 vCPUs.", "Together these used 2.6 vCPU-hours."]}}